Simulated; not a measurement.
{"material": "amorphous SiO₂/largely crystalline HfO₂ with an oxide layer of La, at 3.6×10¹⁴ cations/cm²", "family": "thinner and thicker dipole layers between amorphous silica and largely crystalline hafnia", "design": {"dopant": "La", "codopant": null, "share": 50, "cations": 4}, "added_cations_1e14_per_cm2": {"La": 3.63}, "method": "Learned potentials made this structure. NEP89 quenched the two films, and PET-MAD relaxed them, and then, with every mass set to 25 u, melted the middle of the stack at 5000 K, held it at 3200 K for 4.5 ps, cooled it to 1400 K in 9 ps and then to 100 K, and relaxed it. r²SCAN at 500 eV (PAW, Γ point, dipole correction) then relaxed it for up to 12 steps, towards 0.12 eV/Å. Atoms tagged 0 stayed where the potentials put them, and those tagged 2 moved as one body. The undoped stacks' and crystalline oxides' values were calculated beforehand in the DFT code, with the same PAW files. A threshold shift is the vacuum step of a blank, which is the same stack with a layer of HfO₂, less this stack's. The blank's layer has as many cations as this one. What HSE06 adds to the blank is taken from a blank with eight. No cell was tested for whether bonds still join the silica to the hafnia.", "check_against_measurements": "At this dose the method failed its check. With La, Al and Y, mean shifts from the blank were 0.165 V off, where predicting no shift gives 0.166, though the three came out in the measured order. From the stack with no layer, which wasn't the check's zero, they were 0.05 V off. The measured values were interpolated or scaled from other doses, and the other elements and quantities are unchecked at this one. Measured with La alone, in other stacks: −55 mV for each 10¹⁴/cm² (Suarez-Segovia et al., IEEE Electron Device Letters), and −0.35 V from a cap of unknown dose (Sato et al., VLSI Symposium 2008).", "limits": "There is no silicon channel, gate metal or fixed charge, and the layer was put at the interface by hand. The potentials have no explicit long-range electrostatics. PET-MAD's energies favour large dipoles more than r²SCAN's do, so it probably exaggerates differences between layers. The slab's free faces can set its gap. The melt's height is fixed by an assumed volume for each oxide, which the added thickness mostly repeats.", "note": "This is one small glass. Its step scatters from glass to glass by 0.6 to 1.2 V, depending on the layer, so only the mean of many is a prediction. A state's shares are as the DFT code divides it among the atoms, and another division would give other shares.", "zero_of_the_shifts": "The blank only adds HfO₂ to HfO₂, which should shift nothing, yet its vacuum step lies 0.21 ± 0.05 V from that of the stack with no layer, for an unknown cause. So the zero of these shifts is unsure by about that much, and those from the blank were mostly more negative than the measured ones.", "threshold_shift_of_all_cells_V": {"mean": -0.358, "standard_error": 0.069, "cells": 128, "mean_from_the_stack_with_no_layer": -0.145}, "r2SCAN": {"vacuum_step_hafnia_less_silica_eV": -0.772, "slab_gap_eV": 4.093, "highest_filled_state_shares": {"O": 0.94, "Si": 0.0, "Hf": 0.05, "La": 0.01}, "lowest_empty_state_shares": {"O": 0.16, "Si": 0.01, "Hf": 0.03, "La": 0.8}, "threshold_shift_V": -1.219, "largest_force_left_eV_per_angstrom": 0.118, "dopants": {"La": {"effective_coordination_number": 3.75, "oxygen_bond_angstrom": 2.348, "share_of_its_oxygens_on_Si": 0.56, "share_of_its_oxygens_on_Hf": 0.44}}, "Si_O_Si_bridges": 39, "oxygens_on_one_Si": 18, "O_O_bonds": 0}, "structure_from_the_learned_potentials": {"cell_angstrom": [10.5, 10.5, 28.0], "elements": "O O O Si O Si O Si O O O Si Si O Si O Si O O Si O O O Si Si O O O Si Si O Si O Si O Si O Si O Si O O Si O Si O O O O Si O O O O O O O O O O Si O Si O Si O O O O O Si O Hf Hf O Hf O O O O O O Hf O Hf Hf O Hf O Hf O O O O O Hf Hf Hf O O Hf O Hf O O O O Hf Hf O O O Hf O O O Hf O O Hf O O O Hf O O O O O O Hf O Hf O O O Hf O O Hf O O Hf O La O La O O O O O La La", "tags": "1110100110100011111010010000001110010101011001001011010100111100100011102221121221221211112211121112121211212121221211222122212121112122121212211111111111", "positions_angstrom": [[2.346, 5.511, 9.813], [5.529, 3.596, 11.11], [4.57, 0.428, 9.915], [3.048, 6.274, 8.538], [5.723, 5.895, 9.919], [3.704, 4.766, 6.073], [3.866, 1.414, 7.583], [3.529, 10.246, 10.965], [9.036, 1.131, 12.306], [5.513, 8.206, 5.458], [6.933, 2.348, 13.393], [8.765, 9.824, 6.391], [5.03, 0.634, 8.4], [2.208, 0.648, 5.634], [10.013, 7.498, 14.239], [4.404, 9.072, 11.753], [5.64, 7.269, 9.092], [6.502, 0.066, 11.943], [8.445, 1.485, 9.909], [8.962, 6.721, 6.582], [7.203, 5.51, 12.003], [8.94, 5.704, 7.862], [10.147, 10.12, 5.546], [6.538, 4.746, 10.722], [7.987, 1.631, 8.377], [7.657, 6.452, 5.611], [0.04, 3.918, 9.019], [5.44, 9.821, 7.509], [5.764, 9.775, 5.902], [8.961, 4.293, 8.658], [3.123, 0.745, 12.162], [6.049, 9.037, 11.596], [0.215, 0.316, 10.092], [3.611, 1.467, 5.983], [2.461, 5.691, 5.47], [7.168, 6.547, 13.242], [8.666, 0.412, 7.58], [0.258, 3.611, 18.032], [1.766, 6.825, 7.717], [0.969, 9.593, 9.287], [6.324, 6.992, 7.655], [7.908, 4.468, 9.874], [1.987, 5.881, 15.104], [6.371, 1.542, 8.45], [6.106, 6.777, 6.05], [9.391, 4.496, 17.921], [8.414, 3.063, 7.728], [5.112, 5.533, 5.647], [2.419, 9.576, 10.032], [1.471, 6.856, 6.108], [6.313, 8.415, 10.059], [0.249, 8.201, 9.527], [4.819, 0.511, 5.306], [1.459, 6.213, 16.699], [8.879, 8.308, 6.987], [8.813, 4.002, 14.628], [3.632, 4.993, 7.693], [3.628, 3.132, 5.66], [8.674, 9.41, 10.99], [2.043, 4.317, 14.665], [9.252, 0.385, 10.801], [6.404, 5.846, 14.464], [1.202, 9.896, 6.053], [1.726, 8.403, 5.573], [7.5, 0.9, 12.95], [1.096, 9.805, 7.657], [4.09, 7.516, 8.736], [7.354, 10.024, 5.574], [10.476, 5.575, 11.09], [1.655, 3.534, 11.404], [1.018, 4.609, 10.337], [10.402, 6.494, 5.84], [4.16, 9.417, 22.26], [9.417, 9.412, 22.272], [5.307, 0.664, 22.694], [3.127, 9.345, 18.545], [6.7, 5.955, 16.989], [0.381, 2.412, 20.875], [4.758, 10.114, 18.002], [5.632, 5.916, 20.875], [5.303, 4.166, 22.689], [3.767, 4.849, 17.093], [4.156, 5.913, 22.259], [8.163, 2.412, 20.689], [9.086, 9.905, 15.408], [1.498, 0.664, 21.157], [7.229, 2.358, 16.528], [0.418, 7.939, 17.372], [4.769, 3.539, 14.625], [7.908, 5.938, 18.496], [0.384, 9.413, 20.877], [8.158, 5.915, 20.688], [4.008, 7.379, 17.939], [10.264, 9.052, 13.897], [10.096, 1.087, 15.471], [1.493, 7.662, 21.153], [0.995, 0.894, 17.048], [6.884, 3.622, 14.917], [7.485, 9.715, 16.75], [2.867, 0.668, 22.632], [5.785, 0.511, 16.573], [0.06, 7.658, 22.687], [2.778, 5.868, 18.443], [5.302, 7.664, 22.69], [4.894, 0.673, 14.854], [1.208, 3.066, 16.825], [8.121, 0.664, 22.65], [5.032, 6.802, 16.178], [4.157, 2.413, 22.262], [4.68, 2.106, 17.199], [2.906, 5.91, 20.67], [1.663, 7.645, 18.992], [1.494, 4.162, 21.155], [2.912, 9.424, 20.672], [0.805, 6.542, 14.168], [5.638, 9.417, 20.88], [7.99, 2.513, 18.451], [7.016, 4.142, 19.068], [2.863, 4.165, 22.628], [9.415, 2.409, 22.272], [0.378, 5.911, 20.872], [9.362, 7.494, 18.512], [8.118, 7.664, 22.645], [6.748, 4.164, 21.171], [0.06, 4.161, 22.689], [1.354, 4.347, 18.997], [2.91, 2.411, 20.671], [6.928, 7.733, 19.061], [2.864, 7.666, 22.622], [1.845, 0.46, 18.856], [8.147, 9.262, 18.58], [8.772, 6.894, 13.385], [9.412, 5.91, 22.271], [7.292, 0.689, 18.949], [8.117, 4.163, 22.645], [8.167, 9.421, 20.689], [3.465, 3.035, 16.07], [0.064, 0.661, 22.692], [10.021, 2.129, 18.305], [6.752, 0.665, 21.174], [9.969, 9.825, 17.478], [5.637, 2.414, 20.881], [6.747, 7.665, 21.172], [3.366, 6.686, 14.924], [9.105, 7.227, 10.487], [5.111, 8.649, 15.672], [0.062, 2.975, 14.025], [6.531, 7.94, 12.687], [1.928, 9.322, 16.783], [2.349, 1.285, 15.554], [9.56, 7.708, 15.807], [7.636, 10.497, 14.269], [3.785, 3.0, 12.371], [3.387, 9.722, 14.472]]}, "structure_after_r2SCAN": {"cell_angstrom": [10.5, 10.5, 28.0], "elements": "O O O Si O Si O Si O O O Si Si O Si O Si O O Si O O O Si Si O O O Si Si O Si O Si O Si O Si O Si O O Si O Si O O O O Si O O O O O O O O O O Si O Si O Si O O O O O Si O Hf Hf O Hf O O O O O O Hf O Hf Hf O Hf O Hf O O O O O Hf Hf Hf O O Hf O Hf O O O O Hf Hf O O O Hf O O O Hf O O Hf O O O Hf O O O O O O Hf O Hf O O O Hf O O Hf O O Hf O La O La O O O O O La La", "tags": "1110100110100011111010010000001110010101011001001011010100111100100011102221121221221211112211121112121211212121221211222122212121112122121212211111111111", "positions_angstrom": [[2.348, 5.497, 9.813], [5.462, 3.62, 10.945], [4.555, 0.464, 9.908], [3.048, 6.274, 8.538], [5.79, 6.015, 9.963], [3.704, 4.766, 6.073], [3.866, 1.414, 7.583], [3.531, 10.233, 10.935], [9.097, 1.122, 12.25], [5.513, 8.206, 5.458], [7.046, 2.486, 13.252], [8.765, 9.824, 6.391], [5.03, 0.634, 8.4], [2.208, 0.648, 5.634], [10.151, 7.438, 13.928], [4.491, 9.105, 11.696], [5.643, 7.33, 9.07], [6.548, 0.163, 11.865], [8.494, 1.536, 9.89], [8.962, 6.721, 6.582], [7.241, 5.413, 11.943], [8.94, 5.704, 7.862], [10.147, 10.12, 5.546], [6.519, 4.748, 10.66], [7.987, 1.631, 8.377], [7.657, 6.452, 5.611], [0.04, 3.918, 9.019], [5.44, 9.821, 7.509], [5.764, 9.775, 5.902], [8.961, 4.293, 8.658], [3.06, 0.713, 12.113], [6.141, 9.136, 11.467], [0.252, 0.309, 10.08], [3.611, 1.467, 5.983], [2.461, 5.691, 5.47], [7.254, 6.574, 13.045], [8.666, 0.412, 7.58], [0.441, 3.542, 17.679], [1.766, 6.825, 7.717], [0.99, 9.578, 9.278], [6.324, 6.992, 7.655], [7.87, 4.447, 9.815], [2.123, 5.805, 14.779], [6.371, 1.542, 8.45], [6.106, 6.777, 6.05], [9.585, 4.428, 17.574], [8.414, 3.063, 7.728], [5.112, 5.533, 5.647], [2.444, 9.521, 10.007], [1.471, 6.856, 6.108], [6.308, 8.56, 9.91], [0.252, 8.199, 9.505], [4.819, 0.511, 5.306], [1.595, 6.113, 16.367], [8.879, 8.308, 6.987], [8.91, 4.115, 14.382], [3.632, 4.993, 7.693], [3.628, 3.132, 5.66], [8.611, 9.453, 10.851], [2.212, 4.249, 14.322], [9.275, 0.395, 10.746], [6.447, 5.942, 14.255], [1.202, 9.896, 6.053], [1.726, 8.403, 5.573], [7.528, 1.013, 12.875], [1.096, 9.805, 7.657], [4.09, 7.516, 8.736], [7.354, 10.024, 5.574], [10.423, 5.623, 10.987], [1.518, 3.533, 11.402], [0.983, 4.631, 10.303], [10.402, 6.494, 5.84], [4.349, 9.297, 21.906], [9.606, 9.292, 21.918], [5.496, 0.544, 22.34], [3.318, 9.26, 18.176], [6.852, 5.567, 16.608], [0.57, 2.292, 20.521], [4.846, 10.083, 17.454], [5.822, 5.796, 20.521], [5.492, 4.046, 22.335], [3.927, 4.792, 16.805], [4.345, 5.793, 21.905], [8.352, 2.292, 20.335], [9.258, 9.867, 15.099], [1.687, 0.544, 20.803], [7.52, 2.295, 16.225], [0.579, 7.842, 17.04], [4.913, 3.578, 14.405], [8.063, 5.797, 18.135], [0.573, 9.294, 20.523], [8.347, 5.795, 20.334], [4.173, 7.306, 17.634], [10.36, 8.994, 13.556], [10.336, 1.001, 15.117], [1.682, 7.542, 20.799], [1.16, 0.832, 16.74], [7.027, 3.766, 14.834], [7.656, 9.562, 16.435], [3.056, 0.548, 22.278], [6.066, 0.498, 16.158], [0.249, 7.538, 22.333], [2.931, 5.803, 18.132], [5.492, 7.544, 22.336], [5.063, 0.658, 14.522], [1.406, 2.999, 16.495], [8.31, 0.544, 22.296], [5.175, 6.67, 15.859], [4.346, 2.293, 21.908], [5.044, 2.129, 16.882], [3.095, 5.79, 20.316], [1.814, 7.552, 18.656], [1.683, 4.042, 20.8], [3.101, 9.305, 20.318], [0.945, 6.485, 13.842], [5.827, 9.297, 20.526], [8.191, 2.39, 18.143], [7.213, 4.016, 18.743], [3.052, 4.045, 22.274], [9.604, 2.289, 21.918], [0.567, 5.791, 20.518], [9.519, 7.376, 18.161], [8.307, 7.544, 22.291], [6.937, 4.044, 20.817], [0.249, 4.041, 22.335], [1.532, 4.253, 18.662], [3.099, 2.292, 20.317], [7.081, 7.581, 18.673], [3.053, 7.546, 22.268], [2.006, 0.347, 18.534], [8.318, 9.13, 18.232], [8.861, 6.868, 13.136], [9.601, 5.79, 21.917], [7.462, 0.57, 18.604], [8.306, 4.043, 22.291], [8.356, 9.302, 20.335], [3.687, 2.952, 15.859], [0.253, 0.541, 22.338], [10.222, 2.058, 17.972], [6.941, 0.545, 20.82], [10.124, 9.744, 17.133], [5.826, 2.294, 20.527], [6.936, 7.545, 20.818], [3.492, 6.635, 14.634], [9.033, 7.258, 10.348], [5.33, 8.476, 15.29], [0.105, 3.034, 13.626], [6.687, 7.967, 12.441], [2.083, 9.198, 16.452], [2.628, 1.176, 15.404], [9.722, 7.644, 15.49], [7.678, 10.634, 14.215], [3.806, 2.992, 12.297], [3.547, 9.616, 14.312]]}, "run_times": ["melt and quench of 2 cells with the learned potential PET-MAD, 64 runs (154 atoms): 1,943 to 4,357 s each on 4 vCPUs (AMD EPYC, Intel Xeon).", "r²SCAN relaxation, 128 runs (154 atoms): 103 to 865 s each on 16 vCPUs (AMD EPYC, Intel Xeon).", "HSE06 single point, 4 runs (154 atoms): 361 to 417 s each on 16 vCPUs (AMD EPYC)."]}